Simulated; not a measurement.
{"formula": "Ba3SrPt2O9", "space_group": "P-3m1", "property": "magnetic moments under pressure", "method": {"name": "r²SCAN, from cells of slightly less and more volume with the shape and atoms relaxed, at 0 K", "program": "dft", "known_error": "In our tests of r²SCAN on three strongly magnetic metals, the net moment's fall with pressure was within 12% of the measured one in two of them, but three times too small in YFe₂, and in 29 crystals whose d ln m/d ln V was 1 or more, another meta-GGA found no magnetic order in half, and typically differed by a factor of two in the rest."}, "notes": ["The values leave out spin–orbit coupling.", "The remaining notes are on the crystal's structure and ground state.", "Without a U, r²SCAN can turn an insulating oxide or halide with moments into a metal.", "r²SCAN can give a metal moments that are too large, or that the real one lacks, and can choose the wrong order."], "caution": "The crystal's structure or ground state is in some doubt; see the notes after the results.", "values": {"log_moment_slope_with_log_volume": 0.06, "hydrostatic_bulk_modulus_GPa": 117}, "structure": {"cell": {"a": 5.906, "c": 7.372}, "sites": [["Ba", "1a", 0, 0, 0], ["Ba", "2d", "1/3", "2/3", 0.3194], ["Sr", "1b", 0, 0, 0.5], ["Pt", "2d", "1/3", "2/3", 0.845], ["O", "3e", 0.5, 0, 0], ["O", "6i", 0.1809, 0.8191, 0.6933]], "relaxed_in": "r²SCAN", "starting_structure": "a calculated one from the Alexandria database"}, "ground_state": {"method": "r²SCAN", "program": "dft", "energy_above_hull_meV_per_atom": 36, "magnetic_order": "ferromagnetic"}, "notes_on_the_results": {"notes": ["With 2% less and more volume (steps of 0.02 in ln V), and the shape and atoms relaxed, in the same magnetic order, the pressure changes by +2.50 and −2.17 GPa, which is a bulk modulus of 117 GPa. Each 1% of volume changes a by 0.25% and c by 0.50%.", "The integral of the spin density's size, which is 0.14 μB per atom, changes by −0.11% when squeezed and by +0.11% when stretched, so d ln m/d ln V is 0.06. The net moment doesn't change.", "The remaining notes are on the crystal's structure and ground state.", "The Pt ions lie on a symmetry axis and, by a rough count from the net moment, may have their d level partly filled. Uniform strains that split it led to no clearly lower state, but no run started from a Jahn–Teller distortion that alternates from ion to ion. So r²SCAN could have missed a gap that needs such a distortion, or an order of the orbitals or charges.", "The ground state's Fermi level lies about 0.3 eV below a gap of about 1.4 eV, with 2 holes between them for every 15 atoms.", "The moments vanish in a run with spin–orbit coupling, so the magnetic order that is given may exist only without it."]}, "run_times": {"this_property": ["r²SCAN relaxation in a fixed cell, 7 runs (15 atoms, 525 k-points, spin-polarised): from 25 s (3 steps) to 37 s (5 steps) on 16 vCPUs (AMD EPYC), summing to 3.5 min."]}}